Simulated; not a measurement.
{"formula": "CoSb3", "space_group": "Im-3", "property": "the elastic constants, and the bulk, shear and Young's moduli", "method": {"name": "small strains, starting from the crystal as relaxed in PBE+D3", "program": "our DFT code", "run_in": "PBE+D3", "as_run": ["Our DFT code strained the relaxed crystal, in PBE+D3."], "in_general": "The cell is strained slightly along each independent direction, its atoms are relaxed, and the elastic constants are read from the stresses, in the ground state's own method and magnetic order. The moduli are Hill's means for a dense polycrystal at 0 K. They say how a perfect crystal gives at first, and nothing of when it yields or breaks. Our DFT code, VASP or ABINIT gives the forces and stresses, and our own scripts fit the constants to them. Outside our DFT code they also relax the atoms, and they correct VASP's stress for its cutoff."}, "notes": ["Our DFT code strained the relaxed crystal, in PBE+D3."], "values": {"bulk_modulus_in_GPa": 94, "shear_modulus_in_GPa": 62, "Young's_modulus_in_GPa": 153}, "structure": {"cell": {"a": 9.002}, "sites": [["Co", "8c", 0.25, 0.25, 0.25], ["Sb", "24g", 0, 0.1591, 0.3336]], "relaxed_in": "PBE+D3", "starting_structure": "a measured one from the Crystallography Open Database"}, "notes_on_the_results": {"notes": ["Elastic constants in GPa (atoms relaxed under strains of about 1%): C₁₁ = 202, C₁₂ = 40.6, C₄₄ = 52.6.", "A polycrystal, by Hill's mean: bulk modulus 94.3 GPa, shear modulus 62.4 GPa, Young's modulus 153 GPa, Poisson's ratio 0.23."]}, "run_times": {"this_calculation": ["Our DFT code, PBE+D3 relaxation in a fixed cell for the elastic constants, 2 runs (16 atoms, 9×9×9 k-mesh): 2.0 min (5 steps) and 3.0 min (4 steps) on 16 vCPUs."]}}